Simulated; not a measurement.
{"formula": "CaScGaS4", "space_group": "Imma", "property": "lattice thermal conductivity", "of": {"temperature_K": 600}, "method": {"name": "the phonons' Boltzmann equation with three-phonon, four-phonon and isotope scattering, and wave-like tunnelling between branches, on forces from r²SCAN", "program": "The DFT code, phono3py 4.13 and FourPhonon 1.3, with our own scripts for the force constants", "known_error": "In our test of r²SCAN near 300 K on 44 crystals that are bonded in three dimensions, it lay typically 13% above single crystals' measured values and 50% above polycrystals', and one in ten was off by a factor of 2."}, "notes": ["The crystal is taken as perfectly ordered, and any mixing of its elements on one kind of site, as in a solid solution, would usually lower the conductivity, and greatly if their masses differ widely.", "The conductivity is a mean over directions, for the perfect lattice as it is at 0 K, whether or not that survives to this temperature.", "The force constants were fitted to the forces in 100 randomly displaced supercells, with Born charges found by perturbation theory with r²SCAN.", "The strongest bonds set the cubic forces' share, which says little of a loosely held atom.", "The carriers' medians are weighted by the heat that each mode carries, and that of the free path needn't be the product of the other two. These medians follow whichever modes still carry the heat, so more scattering can raise them.", "Branches are counted from the lowest at each wavevector.", "The phonons' mesh has 630 wavevectors, and a listed mode's share of the heat is that of all its equivalent wavevectors together. The modes nearest Γ also stand for the longer waves that the mesh misses, so their shares, and those of the lowest frequencies, depend on the mesh.", "Tunnelling between branches is in the conductivity, and is left out of the shares of the heat and of the medians.", "An element's sites are numbered in the order in which the structure lists them.", "Wavevectors q are in the reciprocal axes of the conventional cell."], "caution": "The crystal's structure or ground state is in some doubt; see the notes after the results.", "structure": {"cell": {"a": 7.451, "b": 7.67, "c": 10.722}, "sites": [["Ca", "4c", 0.25, 0.25, 0.25], ["Sc", "4a", 0, 0, 0], ["Ga", "4e", 0, 0.25, 0.6361], ["S", "8h", 0, 0.0093, 0.7601], ["S", "8i", 0.2426, 0.25, 0.9926]], "relaxed_in": "r²SCAN", "starting_structure": "a calculated one from the Alexandria database"}, "values": {"conductivity_W_per_m_K": 3.7, "conductivity_by_axis_W_per_m_K": {"a": 3.5, "b": 3.9, "c": 3.9}, "isotopically_pure_conductivity_W_per_m_K": 3.8, "conductivity_in_100_nm_grains_W_per_m_K": 2.7, "conductivity_by_axis_within_one_100_nm_grain_W_per_m_K": {"a": 2.5, "b": 2.9, "c": 2.8}, "frequency_below_which_heat_is_carried_in_100_nm_grains_cm-1": {"50%": 71, "90%": 170}, "percent_of_heat_by_the_lowest_three_branches_in_100_nm_grains": 66, "lattice_thermal_diffusivity_mm2_per_s": 2.0, "isochoric_heat_capacity_MJ_per_m3_K": 1.84, "heat_carriers": {"median_free_path_nm": 31, "median_speed_km_per_s": 3.2, "median_lifetime_ps": 9.8, "percent_of_heat_capacity_that_carries_half_the_heat": 0.77}, "frequency_below_which_heat_is_carried_cm-1": {"50%": 57, "90%": 149}, "percent_of_heat_by_frequency_cm-1": {"0 to 25": 9, "25 to 50": 31, "50 to 75": 26, "75 to 100": 14, "100 to 125": 5, "125 to 150": 5, "150 to 175": 3, "175 to 200": 2, "200 to 225": 2, "over 225": 4}, "percent_of_heat_by_branch": {"1": 24, "2": 30, "3": 22, "4": 4, "5": 2, "6": 1, "7 to 42": 18}, "modes_that_carry_the_most_heat": [{"branch": 3, "at": "q = (1/9, 1/7, 1/5)", "equivalent_wavevectors": 8, "frequency_cm-1": 64, "speed_km_per_s": 6.0, "lifetime_ps": 9.9, "percent_of_heat": 2.6}, {"branch": 3, "at": "q = (1/9, 0, 0)", "equivalent_wavevectors": 2, "frequency_cm-1": 31, "speed_km_per_s": 6.1, "lifetime_ps": 37, "percent_of_heat": 2.6}, {"branch": 3, "at": "q = (0, 1/7, 0)", "equivalent_wavevectors": 2, "frequency_cm-1": 40, "speed_km_per_s": 6.3, "lifetime_ps": 24, "percent_of_heat": 2.5}, {"branch": 3, "at": "q = (0, 1/7, 1/5)", "equivalent_wavevectors": 4, "frequency_cm-1": 57, "speed_km_per_s": 6.3, "lifetime_ps": 13, "percent_of_heat": 2.2}, {"branch": 3, "at": "q = (0, 0, 1/5)", "equivalent_wavevectors": 2, "frequency_cm-1": 39, "speed_km_per_s": 6.2, "lifetime_ps": 21, "percent_of_heat": 2.2}, {"branch": 2, "at": "q = (1/9, 0, 0)", "equivalent_wavevectors": 2, "frequency_cm-1": 17, "speed_km_per_s": 3.5, "lifetime_ps": 91, "percent_of_heat": 2.1}, {"branch": 3, "at": "q = (1/9, 0, 1/5)", "equivalent_wavevectors": 4, "frequency_cm-1": 50, "speed_km_per_s": 6.2, "lifetime_ps": 13, "percent_of_heat": 2.0}, {"branch": 2, "at": "q = (1/9, 1/7, 1/5)", "equivalent_wavevectors": 8, "frequency_cm-1": 35, "speed_km_per_s": 3.4, "lifetime_ps": 23, "percent_of_heat": 2.0}], "heat_capacity_weighted_anharmonic_linewidth_percent_of_frequency": 3.3, "cubic_forces_at_classical_thermal_displacements_percent_of_harmonic": 28, "four_phonon_percent_of_heat_carrying_phonons_scattering": 10, "tunnelling_percent_of_conductivity": 12}, "ground_state": {"method": "r²SCAN", "program": "dft", "energy_above_hull_meV_per_atom": 102, "magnetic_order": "none"}, "notes_on_the_results": {"notes": ["The conductivity would be 10% higher without four-phonon scattering, and unchanged in the relaxation-time approximation.", "Our own correction for the longest sound waves, which phono3py's mesh samples poorly, gives 12% of the conductivity.", "The grains' walls are taken to scatter every phonon. The conductivity in grains includes 0.44 W/(m K) of tunnelling, which was calculated again with the walls' scattering added to the modes' widths. The values by axis within one grain include tunnelling.", "Tunnelling isn't calculated again for the mean values without four-phonon scattering and with one isotope of each element, but is held at 0.44 W/(m K).", "By the fitted force constants, the lowest optical mode at Γ is 90 cm⁻¹, with 47% of its kinetic energy on Ca, 39% on S (24% on S2 and 15% on S1) and 12% on Sc; and the lowest mode of the waves that double the cell, at q = (0, 1/2, 1/2), is 68 cm⁻¹, moving the atoms mostly along a, with 48% of its kinetic energy on S (43% on S1) and 43% on Ca. A mode can be low because its atoms are heavy, so these shares needn't show which atom is held most loosely.", "A separate calculation of its harmonic spectrum, by frozen waves, found no imaginary mode at its own wavevectors.", "The remaining notes are on the crystal's structure and ground state.", "In r²SCAN, a gap as narrow as this crystal's is often half the real one, or less."]}, "run_times": {"this_property": ["Drawing of randomly displaced supercells: 2 s on 4 vCPUs (AMD EPYC).", "r²SCAN single point, 104 runs: from 13 s (42 atoms, 24 k-points) to 2.7 min (70 atoms, 36 k-points) on 16 vCPUs, summing to 85 min.", "r²SCAN DFPT permittivity and Born charges with their ground state (14 atoms, 5×5×5 k-mesh, further k-points of its own for the field's response): 2.2 min on 16 vCPUs (Intel Xeon).", "phono3py and FourPhonon, phonon Boltzmann transport with three-phonon scattering and randomly sampled four-phonon processes, after a fit of force constants to given forces (14 atoms, 630 three-phonon q-points): 3.9 min on 16 vCPUs (Intel Xeon).", "Together these used 24 vCPU-hours."]}}